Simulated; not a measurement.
{"formula": "C17H14CuN5S", "space_group": "P-1", "property": "relaxed structure and formation energy", "method": {"name": "r²SCAN+rVV10", "program": "dft", "known_error": "On molecular and organic crystals with hydrogen in our tests, none with a Hubbard U, it put 14 formation energies 0.1 eV per atom below their measured enthalpies, and made volumes 5% too small, on average. Its competing phases and elements may have used any of our builds. Put on one zero, their energies agreed within 0.13 meV per atom in nine of ten, but about one magnetic run in fifty ended in another state."}, "notes": ["The hull is built from a list of measured and predicted phases of these elements, in the same method. Most of those were relaxed by a learned potential and then loosely by DFT, which in a few left the potential's cell as it was.", "In our tests the cohesive energies of 22 transition metals missed by 0.4 eV per atom on average, and a compound carries its elements' errors in proportion.", "The formation energy leaves out zero-point energy, which matters with so much hydrogen.", "An organic compound can lie far above the hull and still keep, since its bonds change only over high barriers.", "The groups are judged by their atoms' distances, and leave out bonds to metals.", "A label such as C1 counts that element's sites, in the structure's order.", "The formation energy is relative to fcc Cu, graphite, N₂ molecules, H₂ molecules and orthorhombic S₈.", "Our list of phases has no other structure of this formula, so none was compared.", "r²SCAN+rVV10 puts Cu's and Ag's filled d levels too high, so such a compound's gap is typically 0.6 to 1.1 eV too narrow, and can close."], "values": {"formation_energy_eV_per_atom": -0.003, "energy_above_hull_meV_per_atom": 193, "cohesive_energy_eV_per_atom": 5.13, "band_gap_eV": 1.65, "gap_is_direct": true, "least_direct_gap_eV": 1.65, "density_g_per_cm3": 1.62, "volume_Å3_per_atom": 10.35, "magnetic_order": "none", "covalent_groups_of_non_metals_per_formula_unit": {"C16H14N4": 1, "CNS": 1}, "dimensions_of_bonding": 2, "is_polar": false, "nearest_neighbours_Å": {"C–H": 1.08, "C–N": 1.18, "C–S": 1.64, "Cu–N": 1.91}, "neighbours": {"Cu": "3 N (1 at 1.91, 1 at 1.99 and 1 at 2.03 Å) and 1 S at 2.35 Å [CuN₃S tetrahedron, angles 103 to 123°]", "C1, C2, C5, C7, C10, C12, C13 and C14": "1 H at 1.08 to 1.09 Å and 2 C at 1.39 to 1.40 Å (C–C–C 116 to 122°)", "C3, C4, C6 and C11": "1 N at 1.38 Å and 2 C at 1.39 to 1.41 Å", "C8 and C9": "1 H at 1.08 Å and 2 N at 1.32 to 1.36 Å (N–C–N 113°)", "C15 and C17": "2 H at 1.09 Å (108° apart), 1 N at 1.45 Å and 1 C at 1.53 Å (N–C–C 110 to 111°)", "C16": "1 N at 1.18 Å and 1 S at 1.64 Å (N–C–S 178°)", "N1 and N2": "2 C at 1.32 to 1.38 Å (105° apart) and 1 Cu at 1.99 to 2.03 Å", "N3 and N4": "3 C at 1.36 to 1.45 Å", "N5": "1 C at 1.18 Å and 1 Cu at 1.91 Å (C–N–Cu 159°)", "H1, H2, H3, H4, H5, H6, H7, H8, H9, H10, H11, H12, H13 and H14": "1 C at 1.08 to 1.09 Å", "S": "1 C at 1.64 Å and 1 Cu at 2.35 Å (C–S–Cu 97°)"}, "lowest_mixture_of_other_formulas": [{"formula": "NH3", "space_group": "P2_13", "share_of_atoms": 0.474, "formation_energy_eV_per_atom": -0.365, "structure_is_from": "the Materials Project"}, {"formula": "C", "share_of_atoms": 0.441}, {"formula": "CuS", "space_group": "R-3m", "share_of_atoms": 0.053, "formation_energy_eV_per_atom": -0.291, "structure_is_from": "our own calculations"}, {"formula": "C3H6N6", "space_group": "P2_1/c", "share_of_atoms": 0.033, "formation_energy_eV_per_atom": -0.23}], "energy_above_that_mixture_meV_per_atom": 193}, "structure": {"cell": {"a": 7.349, "b": 9.634, "c": 12.337, "alpha": 85.67, "beta": 73.87, "gamma": 69.6}, "sites": [["Cu", "2i", 0.1626, 0.0887, 0.1516], ["C", "2i", 0.0134, 0.5219, 0.7662], ["C", "2i", 0.0517, 0.2352, 0.484], ["C", "2i", 0.0775, 0.8926, 0.3495], ["C", "2i", 0.0783, 0.1163, 0.5563], ["C", "2i", 0.0797, 0.3699, 0.748], ["C", "2i", 0.0829, 0.5741, 0.843], ["C", "2i", 0.1369, 0.6542, 0.4907], ["C", "2i", 0.1415, 0.7042, 0.9546], ["C", "2i", 0.1815, 0.9152, 0.6522], ["C", "2i", 0.2097, 0.2713, 0.8057], ["C", "2i", 0.2158, 0.474, 0.8994], ["C", "2i", 0.2658, 0.782, 0.3256], ["C", "2i", 0.2801, 0.3214, 0.8832], ["C", "2i", 0.2933, 0.6627, 0.3971], ["C", "2i", 0.3927, 0.5126, 0.0372], ["C", "2i", 0.4024, 0.9285, 0.9266], ["C", "2i", 0.4434, 0.9543, 0.4845], ["N", "2i", 0.0078, 0.0199, 0.2914], ["N", "2i", 0.0392, 0.7172, 0.8798], ["N", "2i", 0.242, 0.9911, 0.5596], ["N", "2i", 0.25, 0.5614, 0.97], ["N", "2i", 0.2866, 0.9734, 0.0142], ["H", "2i", 0.0265, 0.3267, 0.6892], ["H", "2i", 0.0928, 0.4023, 0.2752], ["H", "2i", 0.1717, 0.2419, 0.4115], ["H", "2i", 0.1403, 0.7953, 1.0011], ["H", "2i", 0.1634, 0.5593, 0.5448], ["H", "2i", 0.2547, 0.153, 0.7911], ["H", "2i", 0.282, 0.8129, 0.6753], ["H", "2i", 0.3505, 0.5975, 0.1023], ["H", "2i", 0.3765, 0.2442, 0.9297], ["H", "2i", 0.3849, 0.7901, 0.2533], ["H", "2i", 0.3824, 0.4106, 0.0795], ["H", "2i", 0.4385, 0.5741, 0.38], ["H", "2i", 0.4335, 0.9749, 0.3976], ["H", "2i", 0.4774, 0.1639, 0.5094], ["S", "2i", 0.4302, 0.1345, 0.1939]], "relaxed_in": "r²SCAN+rVV10", "before_relaxation": {"source": "a measured one from the Crystallography Open Database", "space_group": "P-1", "cell": {"a": 7.473, "b": 9.859, "c": 12.482, "alpha": 86.07, "beta": 73.52, "gamma": 69.17}, "sites": [["Cu", "2i", 0.1529, 0.0906, 0.1514], ["C", "2i", 0.0201, 0.5249, 0.7669], ["C", "2i", 0.0487, 0.2302, 0.4872], ["C", "2i", 0.0722, 0.8932, 0.3473], ["C", "2i", 0.0784, 0.1166, 0.5596], ["C", "2i", 0.083, 0.3745, 0.7504], ["C", "2i", 0.0895, 0.5744, 0.8425], ["C", "2i", 0.1395, 0.6635, 0.4864], ["C", "2i", 0.1504, 0.7015, 0.9522], ["C", "2i", 0.185, 0.9212, 0.6539], ["C", "2i", 0.2073, 0.2791, 0.8082], ["C", "2i", 0.2178, 0.4762, 0.899], ["C", "2i", 0.2615, 0.7855, 0.323], ["C", "2i", 0.277, 0.3267, 0.884], ["C", "2i", 0.292, 0.6715, 0.3933], ["C", "2i", 0.3934, 0.5132, 0.0364], ["C", "2i", 0.4052, 0.929, 0.9251], ["C", "2i", 0.4433, 0.9563, 0.4857], ["N", "2i", 0.0014, 0.0168, 0.289], ["N", "2i", 0.0496, 0.7158, 0.8787], ["N", "2i", 0.2442, 0.9948, 0.5618], ["N", "2i", 0.2542, 0.5617, 0.9684], ["N", "2i", 0.2879, 0.9737, 0.01], ["H", "2i", 0.0403, 0.3369, 0.699], ["H", "2i", 0.0652, 0.4107, 0.2715], ["H", "2i", 0.1504, 0.235, 0.4238], ["H", "2i", 0.1504, 0.7809, 0.9899], ["H", "2i", 0.1655, 0.5835, 0.5325], ["H", "2i", 0.2451, 0.1786, 0.7952], ["H", "2i", 0.2705, 0.834, 0.6744], ["H", "2i", 0.3574, 0.587, 0.095], ["H", "2i", 0.3601, 0.2616, 0.9233], ["H", "2i", 0.3644, 0.791, 0.2607], ["H", "2i", 0.3854, 0.4233, 0.0725], ["H", "2i", 0.4177, 0.5973, 0.3786], ["H", "2i", 0.4343, 0.9749, 0.4089], ["H", "2i", 0.4839, 0.1476, 0.51], ["S", "2i", 0.4256, 0.1352, 0.1946]]}}, "measured": ["Measured at 223 K: a = 7.473 Å, b = 9.859 Å, c = 12.482 Å, α = 86.07°, β = 73.52° and γ = 69.17° (Li et al., Crystal Growth & Design, 2010; COD 4501504). The relaxed volume is 4.5% smaller. In the measured cell, the relaxed fractional coordinates put every atom but H within 0.11 Å of its measured place, and every H within 0.28 Å. A measured place of H is often rough, above all where it was found with X-rays, which hardly see H and put it too near the atom that it is bonded to."], "notes_on_the_results": {"notes": ["DFT reaches this structure both by itself and after a learned potential has taken the relaxation's first steps. No distortion of lower symmetry was looked for, except any that an order of spins or orbitals brings, so the crystal may be unstable against one.", "The strongest bonds, judged by their lengths, form layers, and the shortest contact between those is H–H at 2.25 Å. Between atoms other than H it is C–C at 3.27 Å.", "The CuS in the mixture lies 8 meV per atom below a measured form, which is in space group P6_3/mmc (COD 9009723).", "No moments survive from a start with parallel spins.", "The band gap is direct, at Γ."]}, "run_times": {"relaxation_and_ground_state": ["The learned potential PET-MAD, first guess at the structure, which DFT may not use (76 atoms): 50 s on 4 vCPUs (AMD EPYC).", "r²SCAN+rVV10 single point, 2 runs (76 atoms, 12 k-points, spin-polarised): 18 to 20 s each on 16 vCPUs (AMD EPYC).", "r²SCAN+rVV10 relaxation, 3 runs (76 atoms): from 31 s (60 k-points, 2 steps) to 44 s (12 k-points, 13 steps) on 16 vCPUs (AMD EPYC), summing to 1.8 min.", "r²SCAN+rVV10 single point with band energies, 2 runs (76 atoms, 12 k-points): 12 s (bands at 7 k-points) and 42 s (bands at 94 k-points) on 16 vCPUs (AMD EPYC).", "Together these used 57 vCPU-minutes."]}}